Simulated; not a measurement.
{"formula": "Sr4Ag3Bi8", "space_group": "P-4m2", "property": "optical response and colour of a metal", "method": {"name": "r²SCAN+rVV10", "program": "dft", "known_error": "In our tests on 21 metals, its reflectance near 633 nm missed the measured one by 4 percentage points in the median, but by 19 to 28 in copper, TiN and AuAl₂, and in an earlier test by 38 in VN."}, "notes": ["The spectrum is that of independent particles, without local fields or spin–orbit coupling. The free electrons' damping isn't calculated, but taken as 0.1 eV. The transitions between bands are smeared by 0.1 eV, and their lifetimes, which would smooth peaks and dips, are left out.", "A reflectance is a flat surface's at normal incidence, and the colour is that of its mirror reflection in daylight. They and ε are means over polarisations. The film is free-standing and has that mean ε, and the sunlight is AM1.5G. The sphere is far smaller than the wavelength, and a value for a range is a mean over photon energy. The dip is the lowest clear local minimum from 390 to 750 nm, and its place is only rough.", "r²SCAN+rVV10 puts the filled d bands of Ag too high, so any transitions from them begin too low, in a true metal by some tenths of an eV.", "The lowest plasmon is taken as the first energy at which ε₁ rises through zero with an ε₂ under 2, or under 5 if that zero is sharp. The strongest peak of energy loss can lie far higher. Over 8 eV ε₁ often grazes zero, so the plasmon can be many eV wide, and another zero could have counted. Its energy hasn't been tested against measurement."], "values": {"unscreened_plasma_energy_of_free_electrons_eV": 4.07, "least_unscreened_plasma_energy_over_polarisations_eV": 2.11, "polarisation_of_plasmon_and_onset": "across c", "lowest_plasmon_eV": 12.36, "interband_onset_eV": null, "reflectance_percent": {"450 nm": 22, "550 nm": 51, "633 nm": 70, "650 nm": 71}, "permittivity_at_633_nm": {"ε1": -7.1, "ε2": 5.0}, "dip_in_reflectance": {"wavelength_nm": 460, "reflectance_percent": 21}, "interband_ε2": {"0.5 eV": 111, "0.75 eV": 50, "1 eV": 24, "1.25 eV": 12, "1.5 eV": 7.1, "2 eV": 4.5, "3 eV": 7.4, "5 eV": 6.5}, "plasmonic_quality_−ε1/ε2_at_633_nm": 1.4, "colour_CIELAB": {"L*": 77, "a*": 12, "b*": 37, "C*": 38}, "sunlight_absorbed_by_an_opaque_piece_percent": 33, "daylight_through_a_10_nm_film_percent": 65, "width_of_hyperbolic_range_eV": 0.0, "absorption_of_a_small_sphere_in_water_um2_per_um3": {"400 to 700 nm": 32, "700 to 1350 nm": 4.6}, "mean_interband_ε2_from_800_to_2500_nm": 34}, "structure": {"cell": {"a": 4.699, "c": 20.62}, "sites": [["Sr", "2g", 0, 0.5, 0.1237], ["Sr", "2g", 0, 0.5, 0.6138], ["Ag", "1a", 0, 0, 0], ["Ag", "1b", 0.5, 0.5, 0], ["Ag", "1c", 0.5, 0.5, 0.5], ["Bi", "2e", 0, 0, 0.2556], ["Bi", "2f", 0.5, 0.5, 0.2551], ["Bi", "2g", 0, 0.5, 0.4243], ["Bi", "2g", 0, 0.5, 0.9151]], "relaxed_in": "r²SCAN+rVV10", "starting_structure": "a calculated one from the Alexandria database"}, "ground_state": {"method": "r²SCAN+rVV10", "program": "dft", "energy_above_hull_meV_per_atom": 103, "magnetic_order": "none"}, "notes_on_the_results": {"notes": ["The free electrons' plasma energy is 4.07 eV (4.8 across c and 2.1 along c). The plasmon is given for light polarised across c, where the crystal conducts best. That polarisation's ε₁ first rises through zero at 2.56 eV, but with an ε₂ of 3.6 that is too damped to count as a plasmon. With such a loss a zero counts only if its width is under a fifth of its energy, and this one's width is 0.55 eV. The lowest zero that is sharp, or has little loss, is the plasmon at 12.36 eV.", "Up to 8 eV, the mean ε₂ of the transitions between bands has a local peak of 10 at 3.6 eV. For light polarised across c, the ε₂ of the transitions between bands is already over 1 at 0.3 eV, the lowest energy that is looked at, so no onset is given. A clear window, in which it stays under 1 just above the plasmon, is looked for only where the plasmon lies under 5 eV.", "At 633 nm, by axis, ε is −8.9 + 3.7i across c and −3.6 + 7.8i along c. Depending on the polarisation, it reflects 80% across c and 50% along c, a contrast of 29 points by the unrounded values.", "Between 0.5 and 5 eV, a small sphere of it in water absorbs with its most prominent peak at 2.24 eV, where its cross-section for each volume is 73 μm² per μm³ and ε is −3.6 + 2.8i for the polarisation that absorbs most. The sphere's plasmon needs ε₁ near −3.5 and a small ε₂.", "From 3.36 eV to 4.01 eV, ε₁ is negative for one polarisation and positive for another, and that is the widest of several such stretches. But to count as hyperbolic it has to be larger in size than ε₂ in both, and no such range is 0.05 eV wide. Within that stretch it comes nearest at 3.72 eV, where ε is −1.5 + 8.2i across c and 2.3 + 12i along c."]}, "run_times": {"this_property": ["r²SCAN+rVV10 single point with independent-particle optics (15 atoms, 243 k-points, 254 bands, k·p interpolation between the k-points): 3.0 min on 16 vCPUs (Intel Xeon)."]}}